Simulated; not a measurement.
{"material": "amorphous Zn₄₈Al₂₆In₁₉Sn₇ oxide", "family": "amorphous oxide semiconductors", "design": {"base": "Zn", "second": "In", "second_percent": 19, "third": "Al", "third_percent": 26, "fourth": "Sn", "fourth_percent": 7}, "nominal_atomic_percent": {"Al": 11.33, "In": 8.28, "O": 56.43, "Sn": 3.05, "Zn": 20.92}, "method": "One cell of this glass, which learned potentials quenched from the melt and DFT then relaxed. One cell's values scatter about the glass's. Springs kept the hot anions from pairing. So fast a quench leaves more disorder than a real glass has, and the composition may really crystallise or unmix. VASP then calculated the cells in r²SCAN+rVV10 at one k-point, without spin. A cell counts as relaxed if no force is over 0.15 eV/Å. A learned potential proposes how the ions follow a strain or a field, and directions in which it slides are pinned. That can leave one cell's modulus a fifth too high. The moduli are Voigt's averages, an upper bound. Neighbours are counted within 1.32 times the cation's usual distance to its three nearest anions, and their means are over the cations. The mean bond length averages each kind of bond's median. The formation energy is from the elements' crystals and molecules, whose runs had their own cutoff and k-meshes, with no correction. The electrons' responses are plain r²SCAN's. ε∞ is from our DFT code, by perturbation theory on a 3×3×3 mesh, with the cells as VASP had relaxed them. The ions' part of κ is VASP's, with Born charges from a finite field at one k-point. The spectrum is VASP's, of independent electrons on a 3×3×3 mesh, with the empty bands raised by HSE06's shift. Tauc's line is fitted where α is 30,000 to 200,000 per cm, and no gap is given where it ends well below the cells' lowest transitions. The index is at 633 nm, from our DFT code's ε∞, with that spectrum's dispersion.", "check_against_measurements": {"summary": "Against measurements on dense films and bulk glasses of oxides and oxynitrides, this method's mean error, and its root-mean-square error in a change, were: density 1% low and 5% (45 cases); Young's modulus 18% low and 21% (29 cases); index 1% high and 3% (34 cases); dielectric constant κ 3% low and 37% (76 cases); Tauc gap 13% low and 23% (31 cases, and 1 with no value). Over amorphous materials of all sorts, they were 1% high and 2% for 50 bond lengths, and 1% high and 13% for 53 coordination numbers. No formation energy or thermal conductivity was compared. Those cases had ε∞ from VASP's finite field at one k-point, so the index and κ with our DFT code's ε∞ haven't been compared with measurements.", "properties": {"density": {"bar": "met", "least_change_taken_as_resolved": "12%"}, "Young's modulus": {"bar": "missed, with an error in a change of 21% (23% among films), against a bar of 11% and 64% for predicting no change", "least_change_taken_as_resolved": "26%"}, "refractive index": {"bar": "missed, with an error in a change of 4.1% among films, against a bar of 3.5% and 19% for predicting no change", "least_change_taken_as_resolved": "7%"}, "dielectric constant κ": {"bar": "missed, with an error in a change of 37% (45% among films), against a bar of 15% and 90% for predicting no change", "least_change_taken_as_resolved": "57%"}, "mean bond length": {"bar": "missed, with an error in a change of 2.7% among films, against a bar of 2% and 22% for predicting no change", "least_change_taken_as_resolved": "4%"}, "mean coordination number": {"bar": "missed, with an error in a change of 13% (15% among films), against a bar of 10% and 69% for predicting no change", "least_change_taken_as_resolved": "17%"}}}, "atoms_in_the_cell": {"Al": 11, "In": 9, "O": 57, "Sn": 3, "Zn": 21}, "density_g_per_cm3": 5.352, "youngs_modulus_gpa": 109.237, "mean_coordination": 4.5, "mean_bond_length_angstrom": 1.976, "formation_energy_ev_per_atom": -2.065, "static_dielectric_constant": 12.568, "refractive_index": 2.009, "bulk_modulus_gpa": 107.475, "shear_modulus_gpa": 41.048, "electronic_dielectric_constant": 3.859, "hse06_gap_between_levels_at_gamma_ev": 2.69, "failures": [], "structure_from_the_learned_potential": {"cubic_cell_side_angstrom": 10.754, "positions_angstrom": {"Al": [[3.324, 10.052, 0.814], [7.359, 4.025, 3.436], [5.04, 4.797, 1.614], [10.627, 8.66, 8.225], [2.868, 5.7, 7.042], [3.628, 8.525, 5.419], [1.446, 9.974, 3.168], [2.46, 5.346, 10.135], [10.294, 9.694, 5.392], [0.107, 4.23, 5.718], [9.959, 5.654, 9.472]], "In": [[9.498, 6.601, 3.512], [3.432, 8.335, 8.586], [5.774, 3.661, 5.888], [4.121, 2.307, 10.732], [0.519, 8.314, 0.348], [2.521, 2.704, 3.103], [6.964, 8.663, 5.633], [5.619, 5.127, 8.825], [7.932, 3.34, 0.352]], "O": [[5.152, 2.08, 7.204], [6.594, 3.833, 1.875], [10.006, 2.824, 0.841], [9.578, 7.482, 1.56], [0.165, 1.505, 9.287], [10.128, 10.114, 0.736], [1.528, 4.832, 6.466], [0.525, 0.343, 5.767], [4.064, 5.692, 2.911], [7.868, 1.17, 0.261], [2.658, 0.761, 0.108], [4.245, 4.608, 7.142], [6.527, 9.872, 7.476], [4.142, 3.158, 1.834], [3.559, 1.673, 4.587], [6.38, 5.073, 4.447], [8.463, 5.32, 10.416], [4.24, 5.39, 0.053], [8.608, 10.302, 5.447], [10.007, 2.778, 6.251], [4.716, 10.52, 1.83], [9.897, 5.704, 5.393], [7.922, 7.659, 7.183], [1.435, 9.172, 9.041], [0.034, 8.398, 6.477], [1.24, 0.971, 2.868], [5.153, 8.002, 4.819], [2.0, 6.765, 0.568], [7.423, 10.219, 2.478], [0.933, 6.753, 3.634], [3.721, 9.588, 6.869], [10.231, 7.406, 9.401], [7.05, 4.552, 7.308], [8.902, 4.685, 2.945], [2.781, 7.157, 6.067], [7.829, 7.731, 3.93], [1.614, 4.21, 1.837], [6.149, 6.459, 1.558], [2.791, 3.518, 9.6], [0.731, 3.468, 4.189], [5.316, 0.675, 10.04], [2.005, 9.248, 1.683], [9.707, 4.926, 7.926], [5.399, 7.181, 8.864], [6.013, 3.4, 9.922], [2.281, 1.363, 7.55], [10.61, 9.366, 3.695], [9.253, 1.484, 3.249], [2.776, 9.677, 4.342], [0.688, 4.955, 10.05], [3.999, 8.86, 10.499], [7.046, 8.729, 10.67], [2.705, 6.347, 8.658], [5.965, 10.7, 4.883], [8.141, 1.706, 8.278], [7.082, 2.598, 4.504], [9.557, 9.998, 8.407]], "Sn": [[7.617, 0.728, 4.039], [2.225, 6.027, 2.377], [6.476, 10.512, 0.681]], "Zn": [[0.261, 1.584, 7.378], [2.527, 0.504, 5.826], [5.097, 7.349, 0.17], [1.781, 0.362, 9.21], [3.356, 2.897, 7.785], [8.473, 5.942, 6.784], [10.653, 1.719, 4.519], [9.355, 0.464, 9.917], [6.336, 1.77, 8.813], [8.658, 3.369, 7.627], [10.35, 1.063, 1.638], [0.68, 3.089, 10.179], [8.209, 0.053, 7.349], [9.09, 9.264, 2.27], [5.947, 6.786, 3.534], [6.984, 8.393, 8.713], [10.521, 3.851, 2.417], [5.141, 0.222, 6.749], [0.864, 6.844, 5.622], [4.46, 0.2, 3.671], [7.891, 6.869, 0.748]]}}, "structure_relaxed_by_dft": {"cubic_cell_side_angstrom": 10.721, "positions_angstrom": {"Al": [[3.294, 10.048, 0.827], [7.353, 3.978, 3.431], [5.04, 4.763, 1.617], [10.586, 8.657, 8.217], [2.864, 5.624, 6.996], [3.593, 8.429, 5.389], [1.412, 9.944, 3.165], [2.446, 5.343, 10.076], [10.22, 9.717, 5.379], [0.231, 4.202, 5.807], [9.928, 5.643, 9.432]], "In": [[9.484, 6.565, 3.501], [3.422, 8.301, 8.607], [5.76, 3.668, 5.88], [4.092, 2.334, 10.662], [0.501, 8.279, 0.362], [2.528, 2.698, 3.094], [6.92, 8.647, 5.632], [5.701, 5.138, 8.773], [7.906, 3.309, 0.309]], "O": [[5.063, 2.093, 7.156], [6.61, 3.825, 1.858], [9.968, 2.834, 0.837], [9.529, 7.428, 1.546], [0.145, 1.522, 9.263], [10.086, 10.072, 0.74], [1.754, 4.349, 6.648], [0.496, 0.385, 5.714], [4.062, 5.639, 2.933], [7.838, 1.158, 0.319], [2.632, 0.797, 0.137], [4.347, 4.697, 7.13], [6.48, 9.862, 7.48], [4.159, 3.12, 1.833], [3.531, 1.649, 4.584], [6.379, 5.046, 4.418], [8.386, 5.295, 10.298], [4.193, 5.366, 0.085], [8.543, 10.3, 5.448], [9.976, 2.777, 6.218], [4.688, 10.502, 1.836], [10.08, 5.729, 5.413], [7.885, 7.624, 7.165], [1.42, 9.132, 9.055], [0.034, 8.445, 6.465], [1.219, 0.975, 2.865], [5.135, 7.936, 4.814], [2.026, 6.782, 0.527], [7.348, 10.152, 2.477], [0.938, 6.813, 3.49], [3.695, 9.449, 6.852], [10.16, 7.394, 9.363], [7.115, 4.544, 7.253], [8.916, 4.638, 3.027], [2.719, 6.991, 5.906], [7.847, 7.713, 3.959], [1.631, 4.186, 1.798], [6.132, 6.429, 1.555], [2.752, 3.528, 9.546], [0.799, 3.509, 4.205], [5.289, 0.688, 9.997], [1.985, 9.23, 1.684], [9.797, 4.903, 7.863], [5.389, 7.164, 8.887], [5.996, 3.41, 9.881], [2.283, 1.27, 7.545], [10.545, 9.331, 3.698], [9.186, 1.475, 3.226], [2.732, 9.604, 4.344], [0.668, 4.974, 10.074], [4.011, 8.866, 10.491], [7.057, 8.711, 10.645], [2.651, 6.342, 8.579], [5.915, 10.632, 4.888], [8.103, 1.73, 8.327], [7.025, 2.567, 4.495], [9.527, 10.004, 8.366]], "Sn": [[7.553, 0.708, 4.019], [2.258, 6.005, 2.319], [6.427, 10.478, 0.672]], "Zn": [[0.255, 1.55, 7.353], [2.485, 0.484, 5.796], [5.041, 7.312, 0.208], [1.753, 0.357, 9.216], [3.154, 2.974, 7.638], [8.55, 5.948, 6.752], [10.587, 1.786, 4.479], [9.3, 0.479, 9.891], [6.251, 1.796, 8.728], [8.673, 3.36, 7.619], [10.296, 1.062, 1.626], [0.706, 3.091, 10.158], [8.149, 0.102, 7.341], [9.024, 9.215, 2.258], [5.951, 6.753, 3.527], [6.967, 8.384, 8.701], [10.522, 3.851, 2.408], [5.055, 0.216, 6.752], [0.854, 7.037, 5.442], [4.422, 0.175, 3.675], [7.851, 6.861, 0.696]]}}, "run_times": ["r²SCAN response to a field in our DFT code, 4 runs (101 atoms): 24 to 31 s each on one H100."]}